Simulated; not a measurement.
{"formula": "CuMnHfS4", "space_group": "Imma", "property": "magnetocrystalline anisotropy and orbital moments", "method": {"name": "r²SCAN with spin–orbit coupling, in the projected form, by second variation, summed by tetrahedra, without the spins' canting", "program": "dft", "known_error": "On 20 ferromagnetic metals in our tests, given their measured structures and orders, it had the measured easy direction for 16 and the anisotropy constant within a factor of two for 10, but another order can reverse its sign. r²SCAN has no unique form for spins that can tilt. On 60 random magnets with small cells, in the DFT code but with smearing, older PAW data and coarser k-meshes, the spin–orbit part in its multicollinear form, which we trust less, differed from the projected form's by a median of 21%, and had the other sign for 6."}, "notes": ["These values belong to the calculated collinear order, which may well not be the real one, and another order would have others.", "With so heavy an element, second variation can be a third off a self-consistent result.", "The anisotropy is for 0 K, and includes the dipolar energy. We haven't tested the orbital moments against measurements.", "The remaining notes are on the crystal's structure and ground state.", "r²SCAN can give a metal moments that are too large, or that the real one lacks, and can choose the wrong order."], "caution": "The crystal's structure or ground state is in some doubt; see the notes after the results.", "values": {"anisotropy_constant_MJ_per_m3": 0.3, "anisotropy_energy_meV_per_magnetic_atom": 0.25, "easy_axis": "c", "hard_axis": "a", "direction_is_clear_of_the_k_point_error": true, "orbital_moments_μB": {"spins along c": {"Mn": -0.004}, "spins along b": {"Mn": 0.002}}}, "structure": {"cell": {"a": 7.162, "b": 7.097, "c": 10.498}, "sites": [["Cu", "4e", 0, 0.25, 0.6124], ["Mn", "4a", 0, 0, 0], ["Hf", "4c", 0.25, 0.25, 0.25], ["S", "8h", 0, 0.0014, 0.2506], ["S", "8i", 0.2308, 0.25, 1.005]], "relaxed_in": "r²SCAN", "starting_structure": "a calculated one, made by putting other elements into a structure from the Materials Project or the Crystallography Open Database and relaxing it with the learned potential PET-OMat"}, "ground_state": {"method": "r²SCAN", "program": "dft", "energy_above_hull_meV_per_atom": 2, "magnetic_order": "antiferromagnetic", "kind_of_order_is_decided_in_this_method": false}, "notes_on_the_results": {"notes": ["In the calculated order, spins are opposed in all of the Mn–Mn pairs at 3.55 Å. The real crystal's pattern can be another.", "Spin–orbit coupling is added to the collinear state by second variation. In r²SCAN the spin moments within atomic spheres are Mn ±3.77 μB.", "The easiest direction is c. Spins along b cost 0.246 meV per magnetic atom more, and along a, the hardest, 0.363. The barrier between the first two is K = 0.296 MJ/m³, to within about 0.002 from the k-points and how they are summed.", "In meV per magnetic atom, the energy along b less that along c is made of +0.194 from spin–orbit coupling in second variation with smearing, +0.004 from removing the smearing and +0.049 from the dipolar fields between the atoms (without a sample's shape). Half the change in each element's spin–orbit energy is Cu +0.005, Mn +0.253, Hf −0.001, S −0.064. That splits what two elements cause together equally between them, and would add up to the first part if second order were exact.", "Orbital moments are means over a site's atoms, projected on orthogonalised (Löwdin) atomic orbitals, in second variation, and positive where parallel to the atom's spin.", "The dipolar part is summed over the spin density of the run without spin–orbit coupling. It leaves out each atom's field on itself, taking an atom to be all the points that lie nearest to it. With touching spheres as the atoms, it would be +0.052 meV per magnetic atom, in place of +0.049.", "In its projected form, r²SCAN sees the spin density only along the direction that is being tested, so a tilt of the spins away from that direction has no exchange field. Symmetry lets the spins cant when they lie along some of these directions. The projected form leaves out the energy of that canting, which can exceed the whole anisotropy, and reverse its sign.", "The finest k-mesh has 1,728 points. The directions' energies are summed on it by tetrahedra, which have no smearing but converge more slowly with the k-mesh. The density, the spin and orbital moments and the elements' shares have a Gaussian smearing of 0.1 eV. The PAW data and the cutoff, of 528 eV, are the defaults of the DFT code.", "The remaining notes are on the crystal's structure and ground state.", "The magnetic order is undecided, since the lowest states are too close to rank with confidence.", "Against the structure on which the magnetic orders were first compared, the lowest one's relaxation strains the crystal by up to 3.2% and shifts atoms by up to 0.06 Å.", "The ground state's bands, in r²SCAN, touch or overlap only slightly, and that functional can close a real gap."]}, "run_times": {"this_property": ["r²SCAN single point (14 atoms, 6×6×6 k-mesh, spin-polarised): 43 s on 8 vCPUs (Intel Xeon).", "NumPy and SciPy, dipolar sum over the spin density: 8 s on 8 vCPUs (Intel Xeon).", "r²SCAN single point with force-theorem magnetic anisotropy, continued from the converged state (14 atoms, 6×6×6 k-mesh, 12×12×12 k-mesh for the non-self-consistent bands, spin-polarised): 6.3 min on 8 vCPUs (Intel Xeon).", "Together these used 57 vCPU-minutes."]}}